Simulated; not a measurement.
{"series": "Wet etching of AlCl₂(H₂O)–SbH₂, with 3 further water molecules", "what_changes": "the etchant", "about": "These values are gathered from the members' own records, and the series may have further members that aren't given here. A pair of members is compared in the methods that have both. The methods disagree on it if two put it in opposite orders, each by more than any stated margin, and it's otherwise too close to tell if one is within that margin. Signs are counted likewise. A percentage is null where the mean size is within the margin. Agreement between methods doesn't show that they're right.", "quantities": [{"quantity": "the free energy of the whole reaction with the neutral reagent, between separate molecules with no explicit water at 25 °C, in kJ/mol", "methods_and_checks": ["Each cluster is a free molecule, whose name gives the bond that breaks after a dash, or as atoms 1 and 2 of its SMILES, and one step's rate isn't a film's etch rate. The functionals' values are def2-TZVPD single points by PySCF 2.15.1, in SMD water unless another continuum is named, on B3LYP-D4's structures, which a learned potential proposed, and with B3LYP-D4's vibrations. Any CCSD(T) is Psi4 1.11's DLPNO, with MP2's correction to the basis limit and ωB97M-V's solvation. The separate reactants are the cluster alone, and the etchant with its waters, each at 1 mol/L but for water, which is pure.", "Against eight measured equilibria, ωB97M-V's net reactions are 28 kJ/mol (109%) too favourable for the four in which HF replaces a borate's OH, and 6 (47%) off on average for the rest.", {"for": ["HF"], "about": "Against the NBS tables (Wagman et al., J. Phys. Chem. Ref. Data 11, Suppl. 2, 1982), ωB97M-V in SMD hydrates a lone HF 14 kJ/mol (43%) too weakly, and a water 4 kJ/mol (16%) too strongly, which by itself makes the side with HF too high."}], "members": [{"member": "water", "ωB97M-V": -84.5, "PBE0-D3(BJ)": -68.4, "r²SCAN-D4": -86.1, "LC-ωPBE-D3(BJ)": -75.9, "CCSD(T)": -81.3, "ωB97M-V in C-PCM": -85.9}, {"member": "HF", "ωB97M-V": -135.4, "PBE0-D3(BJ)": -118.6, "r²SCAN-D4": -139.3, "LC-ωPBE-D3(BJ)": -127.0, "CCSD(T)": -133.8, "ωB97M-V in C-PCM": -132.8}, {"member": "H₃PO₄", "ωB97M-V": -114.0, "PBE0-D3(BJ)": -102.3, "r²SCAN-D4": -118.1, "LC-ωPBE-D3(BJ)": -109.7, "CCSD(T)": -112.7, "ωB97M-V in C-PCM": -120.2}, {"member": "HCl", "ωB97M-V": -110.3, "PBE0-D3(BJ)": -98.9, "r²SCAN-D4": -111.5, "LC-ωPBE-D3(BJ)": -103.9, "CCSD(T)": -108.3, "ωB97M-V in C-PCM": -106.4}, {"member": "HBr", "ωB97M-V": -109.4, "PBE0-D3(BJ)": -99.5, "r²SCAN-D4": -109.5, "LC-ωPBE-D3(BJ)": -104.2, "CCSD(T)": -107.9, "ωB97M-V in C-PCM": -105.8}, {"member": "H₂O₂, as an oxidant", "note": "The form of [OH2]->[Al]([Cl])([Cl])[O][SbH2] that is used has OH(Al) and OH(Al)(Sb) in place of the named form's O(Al)(Sb) and OH₂(Al), since none was found that is clearly lower by ωB97M-V.", "ωB97M-V": -440.8, "PBE0-D3(BJ)": -417.5, "r²SCAN-D4": -433.8, "LC-ωPBE-D3(BJ)": -434.1, "CCSD(T)": -447.5, "ωB97M-V in C-PCM": -422.6}, {"member": "Br₂, as an oxidant", "ωB97M-V": -296.6, "PBE0-D3(BJ)": -286.3, "r²SCAN-D4": -298.0, "LC-ωPBE-D3(BJ)": -294.9, "CCSD(T)": -293.9, "ωB97M-V in C-PCM": -283.2}], "agreement": {"margin": 4.0, "all methods": {"on_each_member's_sign": {"agree": 7, "disagree": 0}, "on_each_pair's_order": {"agree": 18, "disagree": 0, "too_close_to_tell": 3}}, "PBE0-D3(BJ) against ωB97M-V": {"on_each_member's_sign": {"agree": 7, "disagree": 0}, "on_each_pair's_order": {"agree": 18, "disagree": 0, "too_close_to_tell": 3}, "mean_difference": 14.2, "mean_absolute_difference_as_percent_of_the_mean_size": 7.7, "mean_absolute_difference_in_changes_between_members_as_percent_of_their_mean_size": 3.9}, "r²SCAN-D4 against ωB97M-V": {"on_each_member's_sign": {"agree": 7, "disagree": 0}, "on_each_pair's_order": {"agree": 19, "disagree": 0, "too_close_to_tell": 2}, "mean_difference": -0.757, "mean_absolute_difference_as_percent_of_the_mean_size": 1.5, "mean_absolute_difference_in_changes_between_members_as_percent_of_their_mean_size": 2.8}, "LC-ωPBE-D3(BJ) against ωB97M-V": {"on_each_member's_sign": {"agree": 7, "disagree": 0}, "on_each_pair's_order": {"agree": 19, "disagree": 0, "too_close_to_tell": 2}, "mean_difference": 5.9, "mean_absolute_difference_as_percent_of_the_mean_size": 3.2, "mean_absolute_difference_in_changes_between_members_as_percent_of_their_mean_size": 2.1}, "CCSD(T) against ωB97M-V": {"on_each_member's_sign": {"agree": 7, "disagree": 0}, "on_each_pair's_order": {"agree": 19, "disagree": 0, "too_close_to_tell": 2}, "mean_difference": 0.8, "mean_absolute_difference_as_percent_of_the_mean_size": 1.5, "mean_absolute_difference_in_changes_between_members_as_percent_of_their_mean_size": 2.2}, "ωB97M-V in C-PCM against ωB97M-V": {"on_each_member's_sign": {"agree": 7, "disagree": 0}, "on_each_pair's_order": {"agree": 19, "disagree": 0, "too_close_to_tell": 2}, "mean_difference": 4.87, "mean_absolute_difference_as_percent_of_the_mean_size": 3.8, "mean_absolute_difference_in_changes_between_members_as_percent_of_their_mean_size": 7.1}}}, {"quantity": "the free-energy barrier at 25 °C, in kJ/mol, as the largest rise from the separate reactants, their complex or an intermediate", "methods_and_checks": ["Each cluster is a free molecule, whose name gives the bond that breaks after a dash, or as atoms 1 and 2 of its SMILES, and one step's rate isn't a film's etch rate. The functionals' values are def2-TZVPD single points by PySCF 2.15.1, in SMD water unless another continuum is named, on B3LYP-D4's structures, which a learned potential proposed, and with B3LYP-D4's vibrations. Any CCSD(T) is Psi4 1.11's DLPNO, with MP2's correction to the basis limit and ωB97M-V's solvation. The separate reactants are the cluster alone, and the etchant with its waters, each at 1 mol/L but for water, which is pure. Every method's barrier is along the path whose top is the lowest found by ωB97M-V, though it may start from a minimum beside that path, and every method's highest free energy is on that same path, which needn't be the lowest by the other methods. These calculations missed their check against measurements. ωB97M-V's barriers are 13 kJ/mol (17%) off on average for molecules in water, and order 49 of 53 clearly different pairs rightly, but its differences are about as far off as the measured ones are large. Against films' etch rates it's 27 kJ/mol (30%) off for Si, Ge and their compounds, and 44 (54%) too low for metals' oxides. It orders only 24 of 35 clear pairs of films rightly, and wrongly makes nitride faster than silica in dilute HF, and Ge slower than Si in H₂O₂.", "A metal starts with at most four neighbours here, fewer than it has in many solids, and so may react far more easily than its film. Its levels include its uptake of water, which is taken to be fast, so they aren't like for like with a nonmetal's. It can take up only the case's own few waters, which it shares with any second metal, so it may still have too few.", {"for": ["OH⁻", "H₃O⁺ (hydrolysis)"], "about": "Water's own path also runs in such a bath, so a barrier above water's doesn't mean that this etchant slows the step."}, {"for": ["HCl", "HBr"], "about": "The etchant's parts start together, and the cost of bringing them together from a dilute bath is left out."}, {"for": ["H₂O₂, as an oxidant"], "about": "In our oxidations by peroxides, ωB97M-V is on average 14 kJ/mol (about 12% of the barrier) above CCSD(T) at 100 highest saddles whose O–O is over 1.7 Å, by up to 49, but on average level with it at 292 shorter ones. So a barrier with a long O–O is probably too high, and its choice between two mechanisms with unlike O–O lengths is unreliable."}, {"for": ["H₂O₂, as an oxidant", "Br₂, as an oxidant"], "about": "The products' complex is the lowest oxidised form that was found, which may lie further steps beyond the last saddle."}], "members": [{"member": "OH⁻", "note": "Hydrolysis.", "ωB97M-V": 21.3, "PBE0-D3(BJ)": 28.1, "r²SCAN-D4": 21.4, "LC-ωPBE-D3(BJ)": 30.6, "ωB97M-V in C-PCM": 8.7}, {"member": "H₃O⁺ (hydrolysis)", "note": "Hydrolysis.", "ωB97M-V": 39.9, "PBE0-D3(BJ)": 44.7, "r²SCAN-D4": 35.2, "LC-ωPBE-D3(BJ)": 36.3, "ωB97M-V in C-PCM": 32.1}, {"member": "HF", "note": "Binding first.", "ωB97M-V": 39.6, "PBE0-D3(BJ)": 53.7, "r²SCAN-D4": 38.5, "LC-ωPBE-D3(BJ)": 40.6, "ωB97M-V in C-PCM": 32.2}, {"member": "H₃PO₄", "note": "Binding first.", "ωB97M-V": 33.2, "PBE0-D3(BJ)": 46.1, "r²SCAN-D4": 34.8, "LC-ωPBE-D3(BJ)": 32.4, "ωB97M-V in C-PCM": 32.1}, {"member": "HCl", "note": "Direct. Its zero leaves out the coming together of Cl⁻ and H₃O⁺ from a dilute bath, whose free energy is +22 kJ/mol by ωB97M-V at 1 mol/L, from three waters round each.", "ωB97M-V": 62.9, "PBE0-D3(BJ)": 58.4, "r²SCAN-D4": 62.6, "LC-ωPBE-D3(BJ)": 56.7, "ωB97M-V in C-PCM": 57.9}, {"member": "HBr", "note": "Direct. Its zero leaves out the coming together of Br⁻ and H₃O⁺ from a dilute bath, whose free energy is +25 kJ/mol by ωB97M-V at 1 mol/L, from three waters round each.", "ωB97M-V": 56.6, "PBE0-D3(BJ)": 48.7, "r²SCAN-D4": 54.2, "LC-ωPBE-D3(BJ)": 47.6, "ωB97M-V in C-PCM": 55.0}, {"member": "H₂O₂, as an oxidant", "note": "Oxidation in several steps.", "ωB97M-V": 44.1, "PBE0-D3(BJ)": 35.5, "r²SCAN-D4": 18.0, "LC-ωPBE-D3(BJ)": 58.4, "ωB97M-V in C-PCM": 34.1}, {"member": "Br₂, as an oxidant", "note": "Oxidation in one step. Its record lists a doubt.", "ωB97M-V": 7.9, "PBE0-D3(BJ)": 21.8, "r²SCAN-D4": 22.5, "LC-ωPBE-D3(BJ)": 7.6, "ωB97M-V in C-PCM": 3.2}], "agreement": {"margin": 4.0, "all methods": {"on_each_member's_sign": {"agree": 7, "disagree": 0, "too_close_to_tell": 1}, "on_each_pair's_order": {"agree": 12, "disagree": 6, "too_close_to_tell": 10}}, "PBE0-D3(BJ) against ωB97M-V": {"on_each_member's_sign": {"agree": 8, "disagree": 0}, "on_each_pair's_order": {"agree": 20, "disagree": 4, "too_close_to_tell": 4}, "mean_difference": 3.94, "mean_absolute_difference_as_percent_of_the_mean_size": 24.1, "mean_absolute_difference_in_changes_between_members_as_percent_of_their_mean_size": 54.2}, "r²SCAN-D4 against ωB97M-V": {"on_each_member's_sign": {"agree": 8, "disagree": 0}, "on_each_pair's_order": {"agree": 19, "disagree": 4, "too_close_to_tell": 5}, "mean_difference": -2.29, "mean_absolute_difference_as_percent_of_the_mean_size": 16.7, "mean_absolute_difference_in_changes_between_members_as_percent_of_their_mean_size": 54.6}, "LC-ωPBE-D3(BJ) against ωB97M-V": {"on_each_member's_sign": {"agree": 8, "disagree": 0}, "on_each_pair's_order": {"agree": 23, "disagree": 1, "too_close_to_tell": 4}, "mean_difference": 0.587, "mean_absolute_difference_as_percent_of_the_mean_size": 14.6, "mean_absolute_difference_in_changes_between_members_as_percent_of_their_mean_size": 42.9}, "ωB97M-V in C-PCM against ωB97M-V": {"on_each_member's_sign": {"agree": 7, "disagree": 0, "too_close_to_tell": 1}, "on_each_pair's_order": {"agree": 21, "disagree": 0, "too_close_to_tell": 7}, "mean_difference": -6.28, "mean_absolute_difference_as_percent_of_the_mean_size": 16.4, "mean_absolute_difference_in_changes_between_members_as_percent_of_their_mean_size": 22.6}}}, {"quantity": "the path's highest free energy above the separate reactants at 25 °C, in kJ/mol", "methods_and_checks": ["Each cluster is a free molecule, whose name gives the bond that breaks after a dash, or as atoms 1 and 2 of its SMILES, and one step's rate isn't a film's etch rate. The functionals' values are def2-TZVPD single points by PySCF 2.15.1, in SMD water unless another continuum is named, on B3LYP-D4's structures, which a learned potential proposed, and with B3LYP-D4's vibrations. Any CCSD(T) is Psi4 1.11's DLPNO, with MP2's correction to the basis limit and ωB97M-V's solvation. The separate reactants are the cluster alone, and the etchant with its waters, each at 1 mol/L but for water, which is pure. Every method's barrier is along the path whose top is the lowest found by ωB97M-V, though it may start from a minimum beside that path, and every method's highest free energy is on that same path, which needn't be the lowest by the other methods. These calculations missed their check against measurements. ωB97M-V's barriers are 13 kJ/mol (17%) off on average for molecules in water, and order 49 of 53 clearly different pairs rightly, but its differences are about as far off as the measured ones are large. Against films' etch rates it's 27 kJ/mol (30%) off for Si, Ge and their compounds, and 44 (54%) too low for metals' oxides. It orders only 24 of 35 clear pairs of films rightly, and wrongly makes nitride faster than silica in dilute HF, and Ge slower than Si in H₂O₂.", "A metal starts with at most four neighbours here, fewer than it has in many solids, and so may react far more easily than its film. Its levels include its uptake of water, which is taken to be fast, so they aren't like for like with a nonmetal's. It can take up only the case's own few waters, which it shares with any second metal, so it may still have too few.", {"for": ["OH⁻", "H₃O⁺ (hydrolysis)"], "about": "Water's own path also runs in such a bath, so a barrier above water's doesn't mean that this etchant slows the step."}, {"for": ["HCl", "HBr"], "about": "The etchant's parts start together, and the cost of bringing them together from a dilute bath is left out."}, {"for": ["H₂O₂, as an oxidant"], "about": "In our oxidations by peroxides, ωB97M-V is on average 14 kJ/mol (about 12% of the barrier) above CCSD(T) at 100 highest saddles whose O–O is over 1.7 Å, by up to 49, but on average level with it at 292 shorter ones. So a barrier with a long O–O is probably too high, and its choice between two mechanisms with unlike O–O lengths is unreliable."}, {"for": ["H₂O₂, as an oxidant", "Br₂, as an oxidant"], "about": "The products' complex is the lowest oxidised form that was found, which may lie further steps beyond the last saddle."}], "members": [{"member": "OH⁻", "ωB97M-V": -59.1, "PBE0-D3(BJ)": -50.7, "r²SCAN-D4": -56.8, "LC-ωPBE-D3(BJ)": -47.7, "ωB97M-V in C-PCM": -88.3}, {"member": "H₃O⁺ (hydrolysis)", "ωB97M-V": 39.9, "PBE0-D3(BJ)": 44.7, "r²SCAN-D4": 35.2, "LC-ωPBE-D3(BJ)": 36.3, "ωB97M-V in C-PCM": 32.1}, {"member": "HF", "ωB97M-V": 22.5, "PBE0-D3(BJ)": 22.3, "r²SCAN-D4": 18.0, "LC-ωPBE-D3(BJ)": 22.3, "ωB97M-V in C-PCM": 17.3}, {"member": "H₃PO₄", "ωB97M-V": 24.8, "PBE0-D3(BJ)": 19.5, "r²SCAN-D4": 16.8, "LC-ωPBE-D3(BJ)": 21.2, "ωB97M-V in C-PCM": 20.1}, {"member": "HCl", "ωB97M-V": 40.3, "PBE0-D3(BJ)": 24.4, "r²SCAN-D4": 23.1, "LC-ωPBE-D3(BJ)": 29.8, "ωB97M-V in C-PCM": 41.4}, {"member": "HBr", "ωB97M-V": 47.2, "PBE0-D3(BJ)": 35.1, "r²SCAN-D4": 34.3, "LC-ωPBE-D3(BJ)": 34.3, "ωB97M-V in C-PCM": 53.4}, {"member": "H₂O₂, as an oxidant", "ωB97M-V": 44.1, "PBE0-D3(BJ)": 29.5, "r²SCAN-D4": 12.9, "LC-ωPBE-D3(BJ)": 58.1, "ωB97M-V in C-PCM": 33.3}, {"member": "Br₂, as an oxidant", "ωB97M-V": 7.9, "PBE0-D3(BJ)": 11.7, "r²SCAN-D4": 11.7, "LC-ωPBE-D3(BJ)": 5.6, "ωB97M-V in C-PCM": -5.0}], "agreement": {"margin": 4.0, "all methods": {"on_each_member's_sign": {"agree": 7, "disagree": 1}, "on_each_pair's_order": {"agree": 18, "disagree": 6, "too_close_to_tell": 4}}, "PBE0-D3(BJ) against ωB97M-V": {"on_each_member's_sign": {"agree": 8, "disagree": 0}, "on_each_pair's_order": {"agree": 21, "disagree": 2, "too_close_to_tell": 5}, "mean_difference": -3.89, "mean_absolute_difference_as_percent_of_the_mean_size": 22.8, "mean_absolute_difference_in_changes_between_members_as_percent_of_their_mean_size": 32.2}, "r²SCAN-D4 against ωB97M-V": {"on_each_member's_sign": {"agree": 8, "disagree": 0}, "on_each_pair's_order": {"agree": 19, "disagree": 2, "too_close_to_tell": 7}, "mean_difference": -9.05, "mean_absolute_difference_as_percent_of_the_mean_size": 29.6, "mean_absolute_difference_in_changes_between_members_as_percent_of_their_mean_size": 37.3}, "LC-ωPBE-D3(BJ) against ωB97M-V": {"on_each_member's_sign": {"agree": 8, "disagree": 0}, "on_each_pair's_order": {"agree": 23, "disagree": 0, "too_close_to_tell": 5}, "mean_difference": -0.963, "mean_absolute_difference_as_percent_of_the_mean_size": 20.5, "mean_absolute_difference_in_changes_between_members_as_percent_of_their_mean_size": 31.1}, "ωB97M-V in C-PCM against ωB97M-V": {"on_each_member's_sign": {"agree": 7, "disagree": 1}, "on_each_pair's_order": {"agree": 23, "disagree": 0, "too_close_to_tell": 5}, "mean_difference": -7.91, "mean_absolute_difference_as_percent_of_the_mean_size": 27.3, "mean_absolute_difference_in_changes_between_members_as_percent_of_their_mean_size": 34.1}}}]}